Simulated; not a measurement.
{"material": "amorphous B₄₆N₂₉C₂₅ at 2.186 g/cm³", "family": "covalent amorphous films", "design": {"base": "B", "second": "C", "second_percent": 25, "third": "N", "third_percent": 29, "fourth": null, "fourth_percent": 0, "packing": 65}, "nominal_atomic_percent": {"B": 46.0, "C": 25.0, "N": 29.0}, "method": "Learned potentials (NEPs) cooled 6 melts of about 100 atoms (starting temperature 3600 to 4400 K) at 8.2 to 38 K/ps, at the design's density. Of several coolings of each, the amorphous one of lowest energy was annealed by the learned potential PET-MAD. The amorphous ones were 6 from NEP89. r²SCAN+rVV10 then relaxed each glass's atoms at 0 K. Springs hindered gas molecules from forming while it was hot, and where there is Si they also hinder any O from bonding to C or H. The density is an input. So fast a quench leaves far more dangling bonds than a real film has, and the composition may really crystallise or unmix. VASP then calculated the cells in r²SCAN+rVV10 at one k-point, without spin. A cell counts as relaxed if no force is over 0.15 eV/Å. A learned potential proposes how the ions follow a strain or a field, and directions in which it slides are pinned. That can leave one cell's modulus a fifth too high. The moduli are Voigt's averages, an upper bound. Neighbours are counted within 0.4 Å of the sum of their covalent radii but not across four-membered rings, and their means are over the atoms other than hydrogen. The mean bond length averages each kind of bond's median, and leaves out bonds to hydrogen. The formation energy is from the elements' crystals and molecules, whose runs had their own cutoff and k-meshes, with no correction. The electrons' responses are plain r²SCAN's. The spectrum is of independent electrons on a finer mesh, with the empty bands raised by HSE06's shift. The index is at 633 nm, from ε∞ in a finite field, with that spectrum's dispersion. A defect's absorption can pull a cell's index below √ε∞.", "check_against_measurements": {"summary": "Against measurements on deposited films, at their measured densities, this method's mean error, and its root-mean-square error in a change, were: Young's modulus 15% high and 31% (9 cases, and 4 with no value); index 31% high and 76% (10 cases, and 7 with no value); dielectric constant κ 4% low and 23% (13 cases, and 1 with no value). Over amorphous materials of all sorts, they were 1% high and 2% for 50 bond lengths, and 1% high and 13% for 53 coordination numbers. The index did no better than predicting no change. No formation energy or thermal conductivity was compared.", "properties": {"Young's modulus": {"bar": "missed, with an error in a change of 31%, against a bar of 22% and 143% for predicting no change", "least_change_taken_as_resolved": "37%"}, "dielectric constant κ": {"bar": "missed, with an error in a change of 23%, against a bar of 15% and 40% for predicting no change", "least_change_taken_as_resolved": "27%"}, "mean bond length": {"bar": "missed, with an error in a change of 2.7% among films, against a bar of 2% and 22% for predicting no change", "least_change_taken_as_resolved": "4%"}, "mean coordination number": {"bar": "missed, with an error in a change of 13% (15% among films), against a bar of 10% and 69% for predicting no change", "least_change_taken_as_resolved": "17%"}}, "failed": {"refractive index": "an error in a change of 76%, against a bar of 3.5% and 18% for predicting no change"}}, "density_g_per_cm3": {"mean": 2.186, "standard_error": 0.0, "cells": 6}, "youngs_modulus_gpa": {"mean": 217.563, "standard_error": 5.931, "cells": 6}, "mean_coordination": {"mean": 3.213, "standard_error": 0.014, "cells": 6}, "mean_bond_length_angstrom": {"mean": 1.508, "standard_error": 0.005, "cells": 6}, "formation_energy_ev_per_atom": {"mean": -0.33, "standard_error": 0.01, "cells": 6}, "pressure_gpa": {"mean": -1.511, "standard_error": 1.228, "cells": 6}, "reuss_lower_bound_on_youngs_modulus_gpa": 186.149, "neighbours": {"B": {"B": {"number": 0.275, "median_distance_angstrom": 1.786}, "C": {"number": 1.033, "median_distance_angstrom": 1.579}, "N": {"number": 1.906, "median_distance_angstrom": 1.467}}, "C": {"B": {"number": 1.9, "median_distance_angstrom": 1.579}, "C": {"number": 1.32, "median_distance_angstrom": 1.428}, "N": {"number": 0.107, "median_distance_angstrom": 1.406}}, "N": {"B": {"number": 3.023, "median_distance_angstrom": 1.467}, "C": {"number": 0.092, "median_distance_angstrom": 1.406}}}, "notes_on_the_results": {"remarks": ["Cell 1 gave no response to a field. Its ε∞ was very uneven or far too large, as a level in the gap can make it, and is left out.", "Cell 3 gave no response to a field. Its ε∞ was very uneven or far too large, as a level in the gap can make it, and is left out.", "Cell 4 gave no response to a field. Its ε∞ was very uneven or far too large, as a level in the gap can make it, and is left out.", "HSE06's highest filled and lowest empty levels at Γ, which may be a defect's, lie 1.53, 1.26, 0.73, 1.01 eV apart in the cells. It puts the six levels on each side of the gap 0.66 eV further apart, on average, than r²SCAN does."]}, "run_times": ["melt and quenches on learned NEPs in LAMMPS, and an anneal on PET-MAD-S 1.6, 6 runs (99 to 101 atoms): 6,233 to 6,717 s each on 4 vCPUs (AMD EPYC).", "r²SCAN+rVV10 relaxation in VASP, 6 runs (99 to 101 atoms): 262 to 719 s each on 16 vCPUs (AMD EPYC).", "r²SCAN response to a field in VASP, 4 runs (99 to 101 atoms): 572 to 2,295 s each on 16 vCPUs (AMD EPYC, Intel Xeon).", "r²SCAN+rVV10 force constants in VASP, with no result: 370 s on 16 vCPUs (AMD EPYC).", "r²SCAN+rVV10 elastic constants in VASP, 6 runs (99 to 101 atoms): 378 to 636 s each on 16 vCPUs (AMD EPYC, Intel Xeon).", "HSE06 levels in VASP, 4 runs (99 to 101 atoms): 39 to 105 s each on 16 vCPUs (AMD EPYC, Intel Xeon).", "r²SCAN optical spectrum in VASP, 4 runs (99 to 101 atoms): 293 to 513 s each on 16 vCPUs (AMD EPYC).", "r²SCAN+rVV10 force constants in VASP, 3 runs (99 to 101 atoms): 329 to 702 s each on 16 vCPUs (AMD EPYC, Intel Xeon).", "a step, with no result: 6,625 s on 16 vCPUs (AMD EPYC)."]}